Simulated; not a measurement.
{"formula": "Rb3BiCl6", "space_group": "P2_1/c", "property": "refractive index and optical absorption", "method": {"name": "r²SCAN with spin–orbit coupling, by independent particles, with the shift that would give HSE06's gap without the coupling, and without excitons, local fields or phonons", "program": "dft", "known_error": "In our tests it missed 15 measured gaps of compounds of Tl, Pb or Bi by 0.4 eV on average, mostly too low, and eight refractive indices were 4% too high."}, "notes": ["Each transition is smeared by 0.1 eV, which limits how well an onset is placed.", "The remaining notes are on the crystal's structure and ground state.", "Without spin–orbit coupling, the gap in r²SCAN+rVV10 of a compound of Pb, Bi or Po can be far wider than the real one, as it is in PbTe and Bi₂Te₃.", "With spin–orbit coupling a gap in r²SCAN+rVV10 is usually too narrow, so it needn't be nearer the real one than the gap without."], "values": {"refractive_index_at_long_wavelengths": 1.76, "electronic_permittivity": 3.09, "refractive_index_at_589_nm": 1.81, "refractive_index_at_589_nm_by_polarisation": {"along c": 1.81, "perpendicular to the bc plane": 1.81, "along b": 1.82}, "birefringence_at_long_wavelengths": 0.009, "birefringence_at_589_nm": 0.011, "abbe_number": 18, "onset_of_direct_absorption_at_1_per_μm_eV": 3.98, "onset_above_band_gap_eV": 0.04, "onset_of_direct_absorption_at_10_per_μm_eV": 3.98, "direct_absorption_at_589_nm_per_μm": 0, "efficiency_of_an_ideal_solar_cell_0.5_μm_thick_by_direct_absorption_percent": 0.0}, "structure": {"cell": {"a": 7.533, "b": 8.278, "c": 12.914, "beta": 122.96}, "sites": [["Rb", "2a", 0, 0, 0], ["Rb", "4e", 0.2103, 0.0832, 0.7446], ["Bi", "2d", 0.5, 0, 0.5], ["Cl", "4e", 0.1526, 0.1703, 0.4479], ["Cl", "4e", 0.2668, 0.7225, 0.4254], ["Cl", "4e", 0.403, 0.058, 0.2684]], "relaxed_in": "r²SCAN+rVV10", "starting_structure": "a calculated one from the Open Quantum Materials Database"}, "ground_state": {"method": "r²SCAN+rVV10", "program": "dft", "energy_above_hull_meV_per_atom": 20, "magnetic_order": "none"}, "notes_on_the_results": {"notes": ["Every transition is moved up by 0.53 eV, which without the coupling would make the least direct gap 5.15 eV, as in HSE06. The coupling narrows r²SCAN's least direct gap by 1.17 eV, to 3.45 eV, which the shift makes 3.98 eV. It narrows r²SCAN's band gap by 1.17 eV, and the same change turns the 5.11 eV in HSE06 into 3.94 eV.", "Up to 11 eV, the mean ε₂, smoothed by 0.1 eV, has 5 peaks, of which the lowest in energy and the most prominent are 3.5 at 4.1 eV, 4.3 at 5.5 eV, 3.6 at 6.0 eV and 5.0 at 7.3 eV.", "Without the coupling, by the same functional and shift, absorption would reach 1 per μm at 5.15 eV, which is 0.04 eV above its band gap of 5.11 eV; the index at 589 nm would be 1.77; the Abbe number would be 25.4; a film's efficiency would be 0.0%.", "The remaining notes are on the crystal's structure and ground state.", "The crystal lies 20 meV per atom above another structure of this formula, one built by analogy with a form of Rb₃TlCl₆, in space group P2_1/c too but with its atoms arranged differently."]}, "run_times": {"this_property": ["r²SCAN single point (20 atoms, 18 k-points): 20 s on 4 vCPUs (Intel Xeon).", "r²SCAN single point (20 atoms, 60 k-points): 15 s on 16 vCPUs (Intel Xeon).", "r²SCAN single point with band energies, 2 runs (20 atoms, 18 k-points): 35 s (bands at 33 k-points) and 42 s (bands at 70 k-points) on 16 vCPUs (Intel Xeon).", "HSE06 single point with band energies (20 atoms, 8 k-points, bands at 5 k-points): 19 s on 16 vCPUs (Intel Xeon).", "r²SCAN+SOC single point with band energies (20 atoms, 18 k-points, with a search for the band edges over many further k-points): 15 s on 16 vCPUs (AMD EPYC).", "r²SCAN+SOC single point with independent-particle optics (20 atoms, 36 k-points, 288-point k-mesh for the optics, 400 bands): 13 min on 16 vCPUs (Intel Xeon).", "r²SCAN single point with independent-particle optics (20 atoms, 36 k-points, 288-point k-mesh for the optics, 200 bands): 1.8 min on 16 vCPUs (Intel Xeon).", "r²SCAN single point with independent-particle optics (20 atoms, 24 k-points, 12-point k-mesh for the optics, 200 bands, k·p interpolation between the k-points): 2.0 min on 4 vCPUs (Intel Xeon).", "Together these used 4.7 vCPU-hours."]}}